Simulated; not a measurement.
{"material": "amorphous SiO₂/largely crystalline HfO₂ with an oxide layer of 50% Po and 50% Th", "family": "dipole layers between amorphous silica and largely crystalline hafnia", "design": {"dopant": "Th", "codopant": "Po", "share": 50}, "added_cations_1e14_per_cm2": {"Po": 3.63, "Th": 3.63}, "method": "Learned potentials made this structure. NEP89 quenched the two films, and PET-MAD relaxed them, and then, with every mass set to 25 u, melted the middle of the stack at 5000 K, held it at 3200 K for 4.5 ps, cooled it to 1400 K in 9 ps and then to 100 K, and relaxed it. r²SCAN at 500 eV (PAW, Γ point, dipole correction) then relaxed it for up to 12 steps, towards 0.12 eV/Å. Atoms tagged 0 stayed where the potentials put them, and those tagged 2 moved as one body. The undoped stacks' and crystalline oxides' values were calculated beforehand in the DFT code, with the same PAW files. A threshold shift is the vacuum step of a blank, which is the same stack with a layer of HfO₂, less this stack's.", "check_against_measurements": "This method missed its check: for six elements, differences between mean shifts were 0.32 V off, where 0.25 was allowed and predicting no change gives 0.44. That supports a large change's direction, and not its size. The other quantities are unchecked. No measured shift was compared for Po. No measured shift was compared for Th.", "limits": "There is no silicon channel, gate metal or fixed charge, and the layer was put at the interface by hand. The potentials have no explicit long-range electrostatics. PET-MAD's energies favour large dipoles more than r²SCAN's do, so it probably exaggerates differences between layers. The slab's free faces can set its gap. The melt's height is fixed by an assumed volume for each oxide, which the added thickness mostly repeats.", "note": "This is one small glass. Its step scatters from glass to glass by 0.6 to 1.2 V, depending on the layer, so only the mean of many is a prediction. A state's shares are as the DFT code divides it among the atoms, and another division would give other shares.", "zero_of_the_shifts": "The blank only adds HfO₂ to HfO₂, which should shift nothing, yet its vacuum step lies 0.26 ± 0.05 V from that of the stack with no layer, for an unknown cause. So the zero of these shifts is unsure by about that much, and those from the blank were mostly more negative than the measured ones.", "threshold_shift_of_all_cells_V": {"mean": -0.834, "standard_error": 0.07, "cells": 127, "mean_from_the_stack_with_no_layer": -0.569}, "r2SCAN": {"vacuum_step_hafnia_less_silica_eV": 0.318, "slab_gap_eV": 1.408, "highest_filled_state_shares": {"Si": 0.0, "O": 0.96, "Hf": 0.04, "Th": 0.0, "Po": 0.0}, "lowest_empty_state_shares": {"Si": 0.05, "O": 0.47, "Hf": 0.01, "Th": 0.0, "Po": 0.47}, "threshold_shift_V": -2.113, "largest_force_left_eV_per_angstrom": 0.117, "dopants": {"Po": {"effective_coordination_number": 3.44, "oxygen_bond_angstrom": 2.07, "share_of_its_oxygens_on_Si": 0.67, "share_of_its_oxygens_on_Hf": 0.27}, "Th": {"effective_coordination_number": 6.58, "oxygen_bond_angstrom": 2.386, "share_of_its_oxygens_on_Si": 0.29, "share_of_its_oxygens_on_Hf": 0.67}}, "Si_O_Si_bridges": 38, "oxygens_on_one_Si": 20, "O_O_bonds": 0}, "structure_from_the_learned_potentials": {"cell_angstrom": [10.5, 10.5, 29.0], "elements": "Si O O Si O O Si O O O O O O O O O O O Si Si O Si O O O O Si Si O O Si O O Si Si O Si O Si Si O O O O Si Si O O O O O O O Si Si O O O Si Si Si O O Si O O O Si O O O Si O O O O Hf O O O O Hf O O O O Hf O O O O O O Hf O Hf O O Hf O O O O Hf Hf Hf Hf Hf O Hf Hf Hf Hf O Hf Hf Hf O Hf O O O O Hf O Hf O O O O O O O O O O Hf O O Hf O Hf O O O Th O O Th Th O O O O Po Po O O O O O Th Po O O O O Po", "tags": "001001101000110110010000100110111011001001111000011011011100100101110101111211211112112222121222212212221121211121221122111221112212122211222112111111111111111111111111", "positions_angstrom": [[9.808, 4.388, 5.873], [6.827, 3.411, 7.667], [0.359, 8.573, 10.045], [0.954, 9.727, 6.321], [6.502, 7.398, 5.325], [5.166, 5.962, 9.236], [3.01, 4.573, 9.14], [2.878, 5.903, 8.229], [8.534, 7.404, 9.672], [0.759, 0.532, 5.335], [5.803, 4.938, 5.877], [9.678, 7.114, 7.329], [0.849, 8.236, 14.467], [4.426, 9.722, 11.515], [9.866, 4.404, 7.488], [3.539, 8.126, 9.649], [10.493, 1.949, 11.666], [4.779, 7.23, 7.162], [6.358, 0.833, 6.309], [7.054, 1.647, 13.794], [8.28, 4.0, 5.479], [10.03, 7.358, 5.765], [0.396, 3.266, 5.38], [7.738, 0.859, 7.207], [6.243, 3.945, 10.326], [0.888, 8.255, 5.639], [6.811, 3.658, 6.07], [10.054, 7.215, 10.304], [2.945, 1.331, 11.708], [4.859, 0.7, 7.025], [0.092, 4.492, 8.928], [0.659, 9.747, 12.401], [2.201, 7.448, 12.19], [3.263, 0.778, 7.459], [5.76, 4.29, 8.815], [3.143, 5.14, 10.72], [3.914, 7.117, 8.505], [10.159, 9.804, 7.343], [6.405, 2.588, 11.215], [6.037, 6.415, 6.52], [4.265, 3.652, 8.486], [7.284, 8.075, 15.782], [5.37, 1.521, 10.615], [1.59, 3.805, 8.982], [1.65, 8.688, 13.155], [0.844, 1.93, 6.185], [7.196, 6.24, 7.679], [6.655, 10.052, 5.328], [10.175, 5.834, 5.199], [1.534, 1.352, 14.08], [0.271, 5.984, 9.527], [2.39, 1.992, 6.748], [10.178, 1.093, 15.989], [4.042, 0.591, 10.698], [7.415, 8.677, 5.722], [8.653, 1.768, 13.765], [9.582, 3.701, 9.877], [3.348, 0.643, 9.161], [9.21, 0.554, 7.854], [8.287, 7.394, 8.097], [9.318, 2.985, 11.283], [6.299, 2.237, 5.464], [8.869, 8.301, 5.078], [2.899, 1.753, 13.317], [10.222, 1.77, 7.385], [8.002, 6.452, 13.603], [7.937, 2.172, 11.108], [9.378, 5.797, 13.025], [7.6, 8.695, 7.364], [9.207, 0.41, 9.476], [2.43, 9.941, 6.989], [6.849, 7.082, 14.578], [8.848, 2.547, 18.892], [9.97, 8.987, 16.563], [6.204, 0.018, 20.156], [6.202, 8.864, 23.911], [4.915, 1.361, 16.431], [6.167, 5.384, 20.298], [2.703, 8.867, 23.913], [9.612, 5.323, 20.273], [0.893, 7.933, 19.37], [9.913, 9.112, 18.62], [7.832, 4.866, 18.174], [4.448, 6.462, 21.909], [2.754, 5.275, 20.357], [4.279, 7.954, 19.256], [4.446, 2.464, 23.485], [9.7, 6.426, 23.87], [0.95, 9.186, 22.1], [2.7, 3.612, 23.923], [5.818, 1.798, 18.168], [6.198, 1.171, 23.856], [0.903, 3.86, 18.928], [2.7, 10.301, 22.38], [0.942, 1.216, 21.9], [6.202, 10.302, 22.383], [4.446, 1.211, 21.899], [5.692, 7.782, 13.638], [9.701, 10.306, 22.386], [9.702, 8.869, 23.918], [6.729, 1.649, 15.392], [4.451, 9.184, 22.094], [7.95, 1.215, 21.904], [4.452, 7.718, 23.49], [9.681, 3.993, 17.756], [7.939, 1.063, 19.638], [0.948, 2.464, 23.49], [2.589, 3.612, 17.853], [6.195, 3.613, 23.913], [0.978, 5.839, 19.574], [7.912, 6.18, 19.714], [6.196, 4.735, 17.064], [7.953, 7.718, 23.49], [10.257, 6.04, 17.79], [6.198, 5.052, 22.389], [2.699, 5.053, 22.395], [4.405, 5.984, 19.505], [4.969, 3.497, 15.746], [0.951, 7.72, 23.495], [9.698, 1.173, 23.86], [2.946, 1.876, 16.668], [4.569, 4.425, 18.141], [2.438, 8.417, 16.84], [9.7, 5.056, 22.396], [7.953, 6.464, 21.908], [2.584, 9.031, 18.831], [2.453, 5.84, 17.989], [9.435, 10.354, 20.123], [7.951, 3.938, 22.103], [7.954, 9.187, 22.098], [5.913, 6.57, 17.898], [2.7, 6.425, 23.866], [8.022, 10.355, 17.766], [2.696, 1.171, 23.851], [0.949, 3.939, 22.108], [6.203, 6.422, 23.86], [4.975, 9.719, 13.696], [2.895, 10.324, 20.3], [4.446, 3.935, 22.098], [7.948, 2.466, 23.49], [9.698, 3.615, 23.922], [4.381, 1.093, 19.713], [8.853, 3.691, 15.976], [0.946, 6.467, 21.912], [9.211, 4.213, 12.427], [10.378, 3.068, 14.536], [9.866, 6.787, 11.85], [10.448, 5.518, 14.194], [1.235, 6.507, 16.045], [1.686, 10.364, 15.954], [8.108, 8.011, 19.008], [5.237, 9.895, 15.778], [3.142, 5.736, 15.018], [0.995, 3.962, 16.375], [4.456, 4.576, 14.109], [3.981, 6.97, 11.371], [6.638, 0.197, 13.208], [2.886, 3.388, 13.428], [1.066, 10.279, 18.169], [6.162, 5.748, 15.274], [4.183, 1.176, 14.131], [6.023, 8.786, 17.802], [0.533, 0.133, 10.54], [4.134, 10.331, 18.029], [2.95, 9.392, 13.833], [6.228, 2.804, 12.86], [3.222, 2.569, 19.395], [8.592, 10.339, 15.732]]}, "structure_after_r2SCAN": {"cell_angstrom": [10.5, 10.5, 29.0], "elements": "Si O O Si O O Si O O O O O O O O O O O Si Si O Si O O O O Si Si O O Si O O Si Si O Si O Si Si O O O O Si Si O O O O O O O Si Si O O O Si Si Si O O Si O O O Si O O O Si O O O O Hf O O O O Hf O O O O Hf O O O O O O Hf O Hf O O Hf O O O O Hf Hf Hf Hf Hf O Hf Hf Hf Hf O Hf Hf Hf O Hf O O O O Hf O Hf O O O O O O O O O O Hf O O Hf O Hf O O O Th O O Th Th O O O O Po Po O O O O O Th Po O O O O Po", "tags": "001001101000110110010000100110111011001001111000011011011100100101110101111211211112112222121222212212221121211121221122111221112212122211222112111111111111111111111111", "positions_angstrom": [[9.808, 4.388, 5.873], [6.827, 3.411, 7.667], [0.306, 8.492, 10.001], [0.954, 9.727, 6.321], [6.502, 7.398, 5.325], [5.196, 5.919, 9.186], [3.012, 4.572, 9.146], [2.878, 5.903, 8.229], [8.489, 7.375, 9.67], [0.759, 0.532, 5.335], [5.803, 4.938, 5.877], [9.678, 7.114, 7.329], [0.621, 8.07, 14.358], [4.335, 9.614, 11.454], [9.866, 4.404, 7.488], [3.486, 8.13, 9.611], [10.39, 1.831, 11.6], [4.779, 7.23, 7.162], [6.358, 0.833, 6.309], [6.909, 1.472, 13.726], [8.28, 4.0, 5.479], [10.03, 7.358, 5.765], [0.396, 3.266, 5.38], [7.738, 0.859, 7.207], [6.191, 3.884, 10.328], [0.888, 8.255, 5.639], [6.811, 3.658, 6.07], [9.996, 7.145, 10.31], [2.775, 1.154, 11.614], [4.859, 0.7, 7.025], [0.085, 4.422, 8.929], [0.456, 9.637, 12.328], [1.954, 7.365, 12.021], [3.263, 0.778, 7.459], [5.746, 4.295, 8.822], [3.161, 5.145, 10.714], [3.914, 7.117, 8.505], [10.159, 9.804, 7.343], [6.324, 2.488, 11.152], [6.037, 6.415, 6.52], [4.265, 3.652, 8.486], [7.047, 7.868, 15.611], [5.254, 1.448, 10.564], [1.6, 3.784, 8.973], [1.432, 8.548, 13.082], [0.844, 1.93, 6.185], [7.196, 6.24, 7.679], [6.655, 10.052, 5.328], [10.175, 5.834, 5.199], [1.382, 1.076, 13.985], [0.209, 5.899, 9.559], [2.39, 1.992, 6.748], [9.945, 0.736, 15.822], [3.957, 0.492, 10.658], [7.415, 8.677, 5.722], [8.489, 1.587, 13.583], [9.573, 3.54, 9.786], [3.281, 0.593, 9.126], [9.21, 0.554, 7.854], [8.287, 7.394, 8.097], [9.198, 2.842, 11.172], [6.299, 2.237, 5.464], [8.869, 8.301, 5.078], [2.713, 1.557, 13.235], [10.222, 1.77, 7.385], [7.809, 6.254, 13.481], [7.832, 2.027, 10.935], [9.199, 5.622, 12.926], [7.6, 8.695, 7.364], [9.191, 0.35, 9.46], [2.43, 9.941, 6.989], [6.621, 6.859, 14.429], [8.559, 2.141, 18.683], [9.67, 8.586, 16.442], [5.876, -0.502, 19.909], [5.852, 8.397, 23.721], [4.747, 1.175, 16.32], [5.843, 4.928, 20.115], [2.354, 8.4, 23.723], [9.262, 4.888, 20.065], [0.566, 7.539, 19.226], [9.585, 8.727, 18.506], [7.513, 4.479, 17.979], [4.099, 5.994, 21.718], [2.424, 4.822, 20.159], [3.959, 7.586, 19.167], [4.097, 1.997, 23.295], [9.351, 5.958, 23.68], [0.601, 8.719, 21.91], [2.351, 3.145, 23.732], [5.597, 1.381, 18.107], [5.848, 0.704, 23.666], [0.594, 3.497, 18.74], [2.351, 9.834, 22.189], [0.593, 0.749, 21.71], [5.853, 9.835, 22.193], [4.097, 0.744, 21.709], [5.475, 7.572, 13.461], [9.352, 9.838, 22.196], [9.352, 8.402, 23.727], [6.533, 1.494, 15.302], [4.102, 8.717, 21.904], [7.601, 0.748, 21.713], [4.103, 7.251, 23.299], [9.374, 3.634, 17.592], [7.594, 0.723, 19.475], [0.598, 1.996, 23.3], [2.313, 3.298, 17.725], [5.846, 3.145, 23.722], [0.638, 5.451, 19.444], [7.566, 5.78, 19.554], [5.875, 4.531, 16.898], [7.604, 7.251, 23.3], [9.952, 5.678, 17.627], [5.849, 4.585, 22.199], [2.35, 4.586, 22.205], [4.081, 5.613, 19.405], [4.66, 3.306, 15.576], [0.602, 7.253, 23.305], [9.349, 0.706, 23.67], [2.749, 1.583, 16.512], [4.29, 4.082, 17.992], [2.167, 8.098, 16.692], [9.351, 4.588, 22.206], [7.604, 5.997, 21.718], [2.262, 8.602, 18.704], [2.166, 5.528, 17.85], [9.076, 9.974, 19.953], [7.602, 3.471, 21.912], [7.605, 8.72, 21.907], [5.638, 6.282, 17.818], [2.351, 5.958, 23.676], [7.748, 9.995, 17.61], [2.347, 0.703, 23.66], [0.6, 3.472, 21.918], [5.854, 5.955, 23.67], [4.831, 9.556, 13.671], [2.548, 9.921, 20.131], [4.096, 3.468, 21.907], [7.599, 1.999, 23.3], [9.348, 3.148, 23.732], [4.025, 0.687, 19.577], [8.66, 3.381, 15.774], [0.597, 5.999, 21.722], [9.014, 4.083, 12.265], [10.213, 2.786, 14.39], [9.74, 6.688, 11.836], [10.253, 5.287, 14.084], [0.973, 6.23, 15.953], [1.478, 10.124, 15.94], [7.809, 7.626, 18.89], [5.064, 9.731, 15.682], [2.906, 5.6, 14.786], [0.814, 3.659, 16.194], [4.182, 4.391, 13.942], [3.806, 7.046, 11.39], [6.49, 0.004, 13.162], [2.623, 3.185, 13.306], [0.756, 9.902, 18.057], [5.911, 5.538, 15.097], [4.044, 1.006, 13.969], [5.724, 8.543, 17.823], [0.486, 0.04, 10.517], [3.78, 9.956, 17.882], [2.803, 9.162, 13.695], [6.129, 2.642, 12.778], [2.92, 2.17, 19.213], [8.378, 9.937, 15.625]]}, "run_times": ["melt and quench of 2 cells with the learned potential PET-MAD, 64 runs (168 atoms): 4,283 to 6,099 s each on 4 vCPUs (AMD EPYC).", "r²SCAN relaxation, 128 runs (168 atoms): 510 to 3,477 s each on 16 vCPUs (AMD EPYC, Intel Xeon).", "HSE06 single point, 4 runs (168 atoms): 760 to 1,526 s each on 16 vCPUs (AMD EPYC, Intel Xeon)."]}